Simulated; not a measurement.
{"formula": "EuTl3", "space_group": "Pm-3m", "property": "barrier to an atom's migration", "of": {"atom": "Tl", "mechanism": "vacancy", "path": "the easiest"}, "method": {"name": "r²SCAN in a supercell, on paths from nudged elastic bands in the learned potential PET-OMat", "program": "The DFT code, with UPET 0.3.1 and ASE 3.30 for the paths", "known_error": "For vacancies in eight pure metals in our tests, plain r²SCAN missed measured barriers by 0.12 eV on average."}, "notes": ["The barrier is the least energy, above the lowest form of one isolated vacancy, at which the hops that were found join into an endless path. The energy to make the vacancy, its binding to other defects, and zero-point motion are left out.", "The supercell has 64 atoms and repeats every 13.7 Å, with the crystal's lattice held. The vacancy is neutral, since the crystal is a metal.", "The potential's own figures and the size corrections come from structures that the learned potential PET-OMat relaxed and DFT didn't. The potential was trained on PBE.", "Each energy has its own size correction, for the strain between the defect and its periodic copies, which the potential finds in a cell of 256 atoms.", "The search follows a limited number of forms and hops, and can miss a lower path.", "Fixed settings of the search for hops, unless a run says otherwise: BFGS relaxes the defect's forms to 0.015 eV/Å or for 150 steps, whichever comes first. Each hop is first relaxed halfway along, in up to 5 of the roomiest ways past the atoms in between. Only hops that may bear on a barrier, and a few more, get a band, by one of those ways. Another way gets one only if its middle lies below that band's top, so a lower way can be missed. A band starts with 5 to 9 images between its ends, and has springs of 1 eV/Å² and the improved tangent. FIRE moves it to 0.3 eV/Å or for 25 steps, and then, with its top image climbing and looser limits for the others, to 0.04 eV/Å or for 80 steps. A band that passes a resting place is split there. A top image that hasn't settled is then moved on its own, by BFGS. A hop is given up if its ends relax to other places, if over 0.12 eV/Å is left on its top image, or if an atom jumps over 2.2 Å between images. In a larger cell BFGS relaxes each form and saddle to 0.01 eV/Å or for 110 steps, with a saddle kept from moving along its unstable mode, or along its band if none is found. It counts as lost there if its fastest atom's distance to one of its 4 nearest neighbours changes by over 0.3 Å. Any band still running 120 minutes into the search is stopped, and so is any relaxation at 180 minutes.", "Fixed settings of the denser bands in PET-OMat: up to 12 hops that still have no saddle, and may decide the easiest path or the barrier that was asked for, get such bands from two starts, and keep the lower. Those have 7 to 35 images between their ends, whatever number the run has set, and springs of 5 eV/Å². FIRE moves them whole for up to 250 steps, and only then do their top images climb, by BFGS. They are given up 220 minutes into the search, and in this potential the search's other two limits on time are 180 minutes longer than usual.", "Fixed settings of DFT's correction of a hop: it takes up to 10 quasi-Newton steps, which start from the potential's force constants and move no atom over 0.2 Å. They end once the next is predicted to change the energy by under 0.02 eV, or 0.06 after the last that is allowed, and that change is added. A saddle whose first forces reach 0.15 eV/Å (rms) is also tested by a step off it, if any step is left.", "The values leave out spin–orbit coupling.", "The remaining notes are on the crystal's structure and ground state.", "r²SCAN puts Eu's filled 4f levels too high, which narrows the gap of a compound of divalent Eu or closes it, and its volume can be 5% too small.", "r²SCAN can choose the wrong magnetic order in a metal."], "caution": "Some of these results are doubtful; see the notes after them.", "values": {"barrier_eV": 0.35, "path_crosses_the_crystal": "in all three directions", "hops_calculated_in_DFT": [{"between": "two Tl sites", "length_Å": 3.43, "direction": "along ⟨110⟩", "saddle_above_the_lowest_form_eV": 0.35}], "neighbours_of_the_moving_atom": {"at_the_limiting_saddle": "2 Tl at 3.09 Å and 2 Eu at 3.26 Å", "nearest_other_atom_there": "Tl at 3.63 Å", "nearest_Tl_there_had_they_not_moved": "2.85 Å", "nearest_Tl_when_it_is_on_its_lattice_site": "8 at 3.43 Å"}, "size_correction_in_the_barrier_eV": 0.04, "by_the_learned_potential_alone": {"barrier_eV": 0.44, "energies_along_the_limiting_hop_without_size_correction_eV": [0.0, 0.07, 0.2, 0.34, 0.41, 0.34, 0.2, 0.07, 0.0], "limiting_hop_bows_by_Å": 0.1}}, "structure": {"cell": {"a": 4.851}, "sites": [["Eu", "1a", 0, 0, 0], ["Tl", "3c", 0, 0.5, 0.5]], "relaxed_in": "r²SCAN", "starting_structure": "a calculated one from the Materials Project"}, "ground_state": {"method": "r²SCAN", "program": "dft", "energy_above_hull_meV_per_atom": 0, "magnetic_order": "antiferromagnetic"}, "notes_on_the_results": {"notes": ["For the vacancy, DFT's energy is that of a structure which the potential relaxed and DFT didn't, since DFT's forces on it were already small. Only hops between Tl's own sites were tried, though in an alloy a path through another element's may be lower.", "The supercell's net moment is 0.0 μB with the vacancy at rest, and 0.0 at the saddle. Each was started from one pattern of spins, and other states of the spins or orbitals, which weren't searched, could shift the barrier.", "On the potential's vacancy and saddle, r²SCAN found forces of 0.03 eV/Å (rms). Relaxing the saddle in r²SCAN moved atoms by up to 0.06 Å. That took 1 step for the saddle.", "Of 3 candidate hops, the potential has a finished band for 1. Those with no finished band include one of 4.85 Å along ⟨100⟩, whose roughly relaxed middle lies at 1.31 eV.", "To the potential this lattice is squeezed, with a mean pressure of 1.6 GPa, which can shift its own values. PET-OMat takes no spins as input, and learned mostly from parallel ones.", "In the supercell the potential has 0.41 eV for the saddle that limits its own easiest path, and on the same structures, with no atom moved, a second potential, MACE-MPA-0, has 0.32 eV."]}, "run_times": {"this_property": ["The learned potential PET-OMat, relaxations and nudged elastic bands for a vacancy's hops, then single points of the smaller cell in MACE-MPA-0 (63 atoms, at least 1 path, minima and saddles relaxed again with 255 atoms): 61 s on 16 vCPUs (AMD EPYC).", "The learned potential PET-OMat, finite-difference Hessian to precondition DFT's steps, 2 runs (63 atoms): 36 to 39 s each on 4 vCPUs (AMD EPYC).", "r²SCAN single point, 3 runs (63 atoms, 3×3×3 k-mesh, spin-polarised): 73 s to 3.0 min each on 16 vCPUs (AMD EPYC), summing to 6.6 min.", "Together these used 2.1 vCPU-hours."]}}